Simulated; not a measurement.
{"formula": "CsFeCl4", "space_group": "Pnma", "property": "surface energy and band edges", "of": {"face": "(1 0 1)", "termination": "Cs, with 2 Cl at 0.55 Å beneath it as cut"}, "method": {"name": "r²SCAN+U+rVV10 (U = 2.5 eV on Fe) on a slab", "program": "dft"}, "notes": ["The cut parts a slightly buckled plane of atoms, and a face that ends in the whole plane can have very different values.", "The cut breaks 9.6 Cs–Cl (3.52 to 3.76 Å) bonds per nm², for the two new faces together.", "With a U, the d or f electrons at a face may have several states, and no other was sought.", "The slab is bare and stoichiometric. A learned potential (PET-OMat) chose its cut and starting positions, from which r²SCAN+U+rVV10 relaxed it.", "The remaining notes are on the crystal's structure and ground state.", "In our tests on five chlorides and bromides, the gap in r²SCAN with a U was up to 1.5 eV too narrow.", "r²SCAN+U+rVV10 can choose the wrong magnetic order, or give one to a crystal that really has none."], "caution": "Some of these results are doubtful; see the notes after them.", "structure": {"cell": {"a": 11.643, "b": 7.02, "c": 9.254}, "sites": [["Cs", "4c", 0.1796, 0.25, 0.173], ["Fe", "4c", 0.0726, 0.25, 0.6926], ["Cl", "4c", 0.2281, 0.25, 0.5567], ["Cl", "4c", 0.4111, 0.25, 0.9311], ["Cl", "8d", 0.0824, -0.0013, 0.8353]], "relaxed_in": "r²SCAN+U+rVV10 (U = 2.5 eV on Fe)", "starting_structure": "a measured one from the Crystallography Open Database", "slab": {"atoms": 48, "thickness_A": 14.5, "surface_cell": {"a": 7.02, "b": 14.87, "gamma": 90.0}}}, "values": {"surface_energy_J_per_m2": null, "ionisation_energy_eV": null, "electron_affinity_eV": null}, "ground_state": {"method": "r²SCAN+U+rVV10", "program": "dft", "energy_above_hull_meV_per_atom": 9, "magnetic_order": "antiferromagnetic"}, "notes_on_the_results": {"notes": ["More than 3.5 Å below the face, neighbouring atoms move 0.5 Å against each other as the slab relaxes, so it may no longer be a piece of this crystal. So its figures are unreliable, and none is given as a value."], "on_the_method": {"known_error": "None applies, since it gives no value."}}, "run_times": {"this_property": ["The learned potential PET-OMat, first guess at the structure, which DFT may not use (24 atoms): 12 s on 4 vCPUs (AMD EPYC).", "The learned potential PET-OMat, screening and relaxations of candidate slabs, 4 runs: from 96 s (at most 96 atoms, 1 face) to 8.4 min (at most 96 atoms, 12 faces) on 16 vCPUs, summing to 16 min.", "r²SCAN+U+rVV10 relaxation in a fixed cell, 6 runs (6 k-points, spin-polarised, cell with vacuum): from 37 s (24 atoms, 5 steps) to 4.1 min (72 atoms, 8 steps) on 16 vCPUs (AMD EPYC), summing to 12 min.", "r²SCAN+U+rVV10 single point, 11 runs (spin-polarised): from 15 s (24 atoms, 18 k-points) to 71 s (72 atoms, 6 k-points, cell with vacuum) on 16 vCPUs (AMD EPYC), summing to 6.1 min.", "r²SCAN+U+rVV10 single point with band energies, 3 runs (spin-polarised): from 15 s (24 atoms, 12 k-points, bands at 1 k-point) to 2.7 min (72 atoms, 6 k-points, bands at 14 k-points, cell with vacuum) on 16 vCPUs (AMD EPYC), summing to 4.5 min.", "HSE06 single point with band energies (24 atoms, 12 k-points, bands at 1 k-point, spin-polarised): 81 s on 32 vCPUs (Intel Xeon).", "HSE06 single point, 2 runs (4 k-points, spin-polarised, cell with vacuum): 81 s (24 atoms) and 2.8 min (48 atoms) on 16 vCPUs (AMD EPYC).", "Together these used 12 vCPU-hours.", "These runs were for 4 cuts of its faces together."]}}